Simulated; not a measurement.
{"formula": "TiP2O7", "space_group": "P2_1", "property": "a calculation that gave no result", "of": {"calculation": "a switching path"}, "method": {"name": "a switching path, for the crystal as relaxed in r²SCAN", "program": "The DFT code for the ground state"}, "notes": ["The remaining notes are on the crystal's structure and ground state.", "In a wide-gap oxide of Ti, V, Nb, Ta, Mo or W, the gap in r²SCAN is typically 0 to 15% below the measured edge of absorption, by our tests."], "structure": {"cell": {"a": 4.854, "b": 8.003, "c": 7.004, "beta": 105.71}, "sites": [["Ti", "2a", 0.2134, 0, 0.2304], ["P", "2a", 0.2412, 0.7401, 0.6129], ["P", "2a", 0.3899, 0.3157, 0.0039], ["O", "2a", 0.0219, 0.1849, 0.3277], ["O", "2a", 0.1495, 0.442, 0.9517], ["O", "2a", 0.1611, 0.847, 0.4276], ["O", "2a", 0.2815, 0.1399, 0.02], ["O", "2a", 0.4205, 0.8648, 0.779], ["O", "2a", 0.4191, 0.8238, 0.1353], ["O", "2a", 0.4335, 0.5932, 0.5983]], "relaxed_in": "r²SCAN", "starting_structure": "a calculated one from the Materials Project"}, "ground_state": {"method": "r²SCAN", "program": "dft", "energy_above_hull_meV_per_atom": 10, "magnetic_order": "none"}, "notes_on_the_results": {"notes": ["The polarisation would be the change from a reference, a non-polar structure halfway to the reversed crystal, and each near one that DFT was given couldn't be relaxed, or changed too far as it relaxed. The search went on to far references, which take a large shear, or a shift of over 1.2 Å for some atom or 0.56 Å as a root mean square. Their paths' values are printed only for comparison, since a real crystal may well not switch by so long a route. A far one, in space group Pnnm, lies 19.9 meV per atom above the crystal. Its unrelaxed path's barrier is 678 meV per atom, and it carries 48.0 μC/cm². A far one, in space group C222_1, lies 65.0 meV per atom above the crystal. Its unrelaxed path's barrier is 1208 meV per atom, and it carries 48.0 μC/cm². Of six far references that were found, DFT was given only the two that a learned potential, PET-OMat, chose after relaxing each itself. No value here is the potential's.", "The remaining notes are on the crystal's structure and ground state.", "The crystal lies 10 meV per atom above another structure of this formula, one built by analogy with a form of TiAs₂O₇, in space group P2_1/c."]}, "run_times": {"this_calculation": ["r²SCAN relaxation, 4 runs (20 atoms): from 11 s (144 k-points, 2 steps) to 24 s (45 k-points, 23 steps) on 16 vCPUs (AMD EPYC), summing to 72 s.", "r²SCAN relaxation, 2 runs (20 atoms): 12 s (32 k-points, 2 steps) and 22 s (36 k-points, 3 steps) on 4 vCPUs (AMD EPYC).", "r²SCAN single point (20 atoms, 160 k-points): 13 s on 16 vCPUs (AMD EPYC).", "r²SCAN single point (20 atoms, 150 k-points): 25 s on 4 vCPUs (AMD EPYC).", "The learned potential PET-OMat, screening of polarisation-switching paths (20 atoms, 6 paths): 44 s on 4 vCPUs (AMD EPYC).", "r²SCAN single point with band energies, 2 runs (20 atoms): 12 s (36 k-points, bands at 72 k-points) and 13 s (32 k-points, bands at 68 k-points) on 16 vCPUs (AMD EPYC).", "r²SCAN single point with band energies, 4 runs (20 atoms): from 11 s (32 k-points, bands at 11 k-points) to 18 s (32 k-points, bands at 22 k-points) on 4 vCPUs (AMD EPYC), summing to 60 s.", "r²SCAN single point with Berry-phase polarisation, 22 runs (20 atoms): from 16 s (60 k-points) to 39 s (100 k-points) on 4 vCPUs, summing to 9.4 min.", "Together these used 78 vCPU-minutes."]}}